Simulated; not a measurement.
{"formula": "GaPO4", "space_group": "Cc", "property": "refractive index and optical absorption", "method": {"name": "r²SCAN by independent particles, moved to HSE06's gap, without excitons, local fields, phonons or spin–orbit coupling", "program": "dft", "known_error": "In our tests on 54 crystals with direct gaps over 1.2 eV, it missed the refractive index measured below the gap by 3% on average, while Abbe numbers were about a quarter too high, and absorption near the edge was often only half the measured."}, "notes": ["The onsets share the error of HSE06's gap. In our tests on 19 crystals other than halides to which it gave over 6 eV, HSE06 missed the measured gap, mostly an edge of absorption, by 0.65 eV on average, and was usually too narrow.", "The remaining notes are on the crystal's structure and ground state.", "The gap in r²SCAN is typically 20 to 30% too narrow, by our tests."], "caution": "The crystal's structure or ground state is in some doubt; see the notes after the results.", "structure": {"cell": {"a": 4.814, "b": 8.965, "c": 7.799, "beta": 107.48}, "sites": [["Ga", "4a", 0, 0.1561, 0], ["P", "4a", 0.1256, 0.4077, 0.7485], ["O", "4a", 0.1059, 0.3306, 0.9193], ["O", "4a", 0.2853, 0.3049, 0.6514], ["O", "4a", 0.2938, 0.4459, 0.3008], ["O", "4a", 0.323, 0.0527, 0.1234]], "relaxed_in": "r²SCAN", "starting_structure": "a calculated one from the Alexandria database"}, "values": {"refractive_index_at_long_wavelengths": 1.57, "electronic_permittivity": 2.46, "refractive_index_at_589_nm": 1.58, "refractive_index_at_589_nm_by_polarisation": {"nearly perpendicular to the bc plane": 1.57, "along b": 1.58, "at 8° from c": 1.59}, "birefringence_at_long_wavelengths": 0.011, "birefringence_at_589_nm": 0.012, "abbe_number": 75, "onset_of_direct_absorption_at_1_per_μm_eV": 7.46, "onset_above_band_gap_eV": 0.88, "onset_of_direct_absorption_at_10_per_μm_eV": 8.06, "direct_absorption_at_589_nm_per_μm": 0, "efficiency_of_an_ideal_solar_cell_0.5_μm_thick_by_direct_absorption_percent": 0.0}, "measured": ["Measured on GaPO4 (P3121): electronic permittivity 2.57 (optical).", "Measured on GaPO4 (cristobalite type): refractive index 1.56 (at 589 nm).", "Measured on GaPO4 (P3121): refractive index 1.599 (single crystal, in the basal plane).", "Measured on GaPO4 (quartz type, P3121): refractive index 1.603 (at 589 nm)."], "ground_state": {"method": "r²SCAN", "program": "dft", "energy_above_hull_meV_per_atom": 18, "magnetic_order": "none"}, "notes_on_the_results": {"notes": ["Every transition is moved up by 1.29 eV, which makes the least direct gap 6.75 eV, as in HSE06. The band gap in HSE06 is 6.57 eV, and without phonons nothing is absorbed between the two.", "The transition across r²SCAN's least direct gap, at Γ, is weak: its Kane energy 2|p|²/m is 0.01 eV, as a mean over polarisations. That is summed over the 2 transitions within about 0.03 eV of the lowest. The first transition at that point whose mean Kane energy is 1 eV or more lies 1.02 eV higher.", "Direct absorption that is under 1 per μm, but can still matter in a thick piece, begins at the least direct gap of 6.75 eV.", "Some polarisation reaches 1 per μm at 7.42 eV, and at 7.54 eV all of them do, a spread of 0.12 eV. The first polarisation lies along b and the last at 25° from a, 90° apart.", "Up to 14 eV, the mean ε₂, smoothed by 0.1 eV, has peaks of 2.0 at 9.1 eV and 2.9 at 12.1 eV.", "The remaining notes are on the crystal's structure and ground state.", "The crystal lies 18 meV per atom above another structure of this formula, a measured one (COD 1518035) in space group P3_121."]}, "run_times": {"this_property": ["HSE06 single point with band energies (12 atoms, 45 k-points, bands at 6 k-points): 16 s on 16 vCPUs (AMD EPYC).", "r²SCAN single point with independent-particle optics (12 atoms, 96 k-points, 78 bands, k·p interpolation between the k-points): 52 s on 4 vCPUs (AMD EPYC).", "r²SCAN single point with independent-particle optics (12 atoms, 96 k-points, 1 k-point for the optics, 23 empty bands): 24 s on 4 vCPUs (AMD EPYC).", "Together these used 9.3 vCPU-minutes."]}}